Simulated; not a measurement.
{"formula": "TlBiMg2O6", "space_group": "R3", "property": "relaxed structure and formation energy", "method": {"name": "r²SCAN", "program": "dft", "known_error": "On oxides and halides in our tests, it missed measured formation enthalpies by 0.07 eV per atom and volumes by 1% on average. Its competing phases and elements may have used any of our builds. Put on one zero, their energies agreed within 0.13 meV per atom in nine of ten, but about one magnetic run in fifty ended in another state."}, "notes": ["A learned potential took the relaxation's first steps, and DFT finished it. No distortion of lower symmetry was looked for, except any that an order of spins or orbitals brings, so the crystal may be unstable against one.", "The values with spin–orbit coupling rest on a further run, with no atom moved. All the others leave it out. In our tests on four compounds of Pb, formation energies lay 0.12 eV per atom below measured enthalpies on average without the coupling, and 0.03 below with it.", "The hull is built from a list of measured and predicted phases of these elements, in the same method. Most of those were relaxed by a learned potential and then loosely by DFT, which in a few left the potential's cell as it was.", "Without spin–orbit coupling, which lowers free atoms of Tl, Pb, Bi and Po, the cohesive energy is too high.", "A label such as Mg1 counts that element's sites, in the structure's order.", "Our list of phases has no other structure of this formula, so none was compared.", "The gap in r²SCAN is typically 20 to 30% too narrow, by our tests."], "values": {"formation_energy_eV_per_atom": -1.725, "energy_above_hull_meV_per_atom": 0, "cohesive_energy_eV_per_atom": 4.21, "band_gap_eV": 1.21, "gap_is_direct": false, "least_direct_gap_eV": 1.27, "density_g_per_cm3": 7.65, "volume_Å3_per_atom": 12.11, "magnetic_order": "none", "formation_energy_with_spin_orbit_eV_per_atom": -1.67, "band_gap_with_spin_orbit_eV": 1.21, "least_direct_gap_with_spin_orbit_eV": 1.26, "dimensions_of_bonding": 3, "is_polar": true, "nearest_neighbours_Å": {"Mg–O": 2.05, "Bi–O": 2.09, "Tl–O": 2.18}, "neighbours": {"Tl": "6 O (3 at 2.18 and 3 at 2.42 Å)", "Bi": "6 O (3 at 2.09 and 3 at 2.17 Å) [BiO₆ octahedron, angles 78 to 105°]", "Mg1": "6 O (3 at 2.07 and 3 at 2.17 Å) [MgO₆ octahedron, angles 77 to 101°]", "Mg2": "6 O (3 at 2.05 and 3 at 2.16 Å) [MgO₆ octahedron, angles 83 to 100°]", "O1": "2 Mg at 2.07 and 2.16 Å, 1 Bi at 2.09 Å and 1 Tl at 2.42 Å", "O2": "2 Mg at 2.05 and 2.17 Å, 1 Bi at 2.17 Å and 1 Tl at 2.18 Å"}, "shortest_distances_of_other_pairs_Å": {"Bi–Mg": 3.01, "Tl–Mg": 3.13, "Tl–Bi": 3.81, "Mg–Mg": 3.89}, "lowest_mixture_of_other_formulas": [{"formula": "Bi2Mg4O9", "space_group": "P-3c1", "share_of_atoms": 0.75, "formation_energy_eV_per_atom": -2.036, "structure_is_from": "Alexandria"}, {"formula": "Tl2O3", "space_group": "Ia-3", "share_of_atoms": 0.25, "formation_energy_eV_per_atom": -0.783, "structure_is_from": "the Materials Project"}], "energy_above_that_mixture_meV_per_atom": -2}, "structure": {"cell": {"a": 5.401, "c": 14.38}, "sites": [["Tl", "3a", 0, 0, 0], ["Bi", "3a", 0, 0, 0.486], ["Mg", "3a", 0, 0, 0.2769], ["Mg", "3a", 0, 0, 0.7823], ["O", "9b", 0.0089, 0.6966, 0.878], ["O", "9b", 0.0278, 0.3951, 0.0485]], "relaxed_in": "r²SCAN", "before_relaxation": {"source": "a calculated one from the Alexandria database", "space_group": "R3", "cell": {"a": 5.477, "c": 14.612}, "sites": [["Tl", "3a", 0, 0, 0], ["Bi", "3a", 0, 0, 0.4863], ["Mg", "3a", 0, 0, 0.2777], ["Mg", "3a", 0, 0, 0.7828], ["O", "9b", 0.0115, 0.6994, 0.8785], ["O", "9b", 0.0268, 0.3951, 0.0486]]}}, "notes_on_the_results": {"notes": ["Through its 6 O, Tl shares a face with 1 Mg, edges with 3 Mg, and corners with 6 Bi and 3 Mg. Through its 6 O, Bi shares a face with 1 Mg, edges with 3 Mg, and corners with 6 Tl and 3 Mg. Through its 6 O, Mg1 shares a face with 1 Bi, edges with 3 Tl, and corners with 3 Bi and 6 Mg (Mg–O–Mg 134 to 141°). Through its 6 O, Mg2 shares a face with 1 Tl, edges with 3 Bi, and corners with 3 Tl and 6 Mg (Mg–O–Mg 134 to 141°).", "The formation energy is relative to hcp Tl, rhombohedral Bi, hcp Mg and O₂ molecules.", "The relaxed crystal is itself among the listed phases, one from Alexandria.", "No moments survive from a start with parallel spins.", "The band gap is indirect, from a point near k = (0, 0, 0.43) to Γ. At their nearest, the two edges' k-points lie 0.19 Å⁻¹ apart. The least direct gap lies at Γ. Here k is in the reciprocal axes of the conventional cell."]}, "run_times": {"relaxation_and_ground_state": ["The learned potential PET-MAD, first guess at the structure, which DFT may not use (10 atoms): 11 s on 4 vCPUs (Intel Xeon).", "r²SCAN single point, 3 runs (10 atoms): from 9 s (4×4×4 k-mesh) to 24 s (7×7×7 k-mesh) on 4 vCPUs (Intel Xeon), summing to 50 s.", "r²SCAN relaxation (10 atoms, 98 k-points, 6 steps): 15 s on 4 vCPUs (Intel Xeon).", "r²SCAN single point with band energies, 2 runs (10 atoms, 98 k-points): 14 s (bands at 28 k-points) and 16 s (bands at 89 k-points) on 4 vCPUs (Intel Xeon).", "r²SCAN+SOC single point with band energies (10 atoms, 4×4×4 k-mesh, bands at 10 k-points): 28 s on 4 vCPUs (Intel Xeon).", "Together these used 8.9 vCPU-minutes."]}}